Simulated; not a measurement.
{"material": "amorphous Ag₂₅Sb₁₄Ge₉Te₅₂", "nominal_atomic_percent": {"Ag": 25.0, "Ge": 9.0, "Sb": 14.0, "Te": 52.0}, "how_its_cells_were_made": "The learned potential PET-MAD-S 1.6 cooled 6 melts of about 100 atoms (starting temperature 1100 K) at 8.4 to 8.9 K/ps, under 1 GPa and with its pressure corrected to DFT's, to 45% of their starting temperature, and then to 300 K in a few ps. VASP, in r²SCAN+rVV10 without spin, then relaxed each glass's atoms and volume at 0 K. The melts were cooled under a load, which was chosen to bring six trial glasses near their measured densities. So fast a quench leaves more disorder than a real glass has, and the composition may really crystallise or unmix.", "cells": 6, "density": {"method": "The volume that VASP's r²SCAN+rVV10 gave after the learned potential's quench.", "known_error": "It was about 4% under the measured density in 32 chalcogenide glasses and films.", "g_per_cm3": 6.56}, "thermal_conductivity": {"method": "Calculated by the harmonic theory of Allen and Feldman, in r²SCAN+rVV10 without spin, by our plane-wave PAW DFT code. That relaxed each cell's atoms again at its volume, to 0.003 eV/Å, and found its force constants by perturbation theory, at 420 eV and Γ. They were interpolated to 4×4×4 wavevectors. The long-ranged forces of the Born charges are left out in every cell, where the filled and empty levels at that k-point, which may be a defect's, lie within 0.5 eV, and the levels there are smeared by 0.05 eV. A mode's diffusivity sums its couplings to the others by the heat flux, and we gave that sum's delta function a Gaussian's standard deviation of 0.27 to 0.29 meV, which is four spacings of the lower half of the modes. The modes have Bose–Einstein statistics, and the structure is frozen at every temperature. Anharmonicity, the long free paths of sound waves, any electrons' heat and a film's interfaces are left out.", "known_error": "It usually reads low, and it failed its check on changes. For about 35 chalcogenide glasses and films at room temperature, it gave a median of about 0.75 of the measured value, and 0.6 to 1.15 for eight in ten. Most bulk selenides read about 0.7, as did Ge₂Sb₂Te₅, the best-measured film, while one laboratory's films and two Te-rich glasses mostly read high. It followed the changes among bulk Ge–Ga–Se glasses, but among like tellurides it did worse than assuming none. Other temperatures are unchecked, and many such glasses soften or crystallise below 600 K.", "numerical_tests": "In tests on about ten chalcogenide cells, another k-point moved the value at 300 K by up to 4%, and the recommended 500 eV by about 1% at most. Leaving out the Born charges' forces lowered it by 2 to 6%. VASP's force constants, with our own sum, gave 7% more in one cell. Twice the atoms moved GeSe₂'s by −1 ± 3%.", "at_300_k_w_per_m_k": 0.172, "its_standard_error_over_the_cells": 0.006, "by_cell_at_300_k_w_per_m_k": {"1": 0.174, "2": 0.158, "3": 0.172, "4": 0.164, "5": 0.198, "6": 0.169}, "thermal_diffusivity_at_300_k_mm2_per_s": 0.126, "by_temperature_w_per_m_k": {"100 K": 0.161, "150 K": 0.168, "200 K": 0.171, "250 K": 0.172, "300 K": 0.172, "400 K": 0.173, "500 K": 0.173, "600 K": 0.174}}, "minimum_thermal_conductivity": {"method": "Cahill and Pohl's formula, for comparison, with the speeds of sound from Voigt's averages of VASP's r²SCAN+rVV10 elastic constants. For those a learned potential proposed how the ions follow a strain.", "known_error": "It reads high. For about 35 chalcogenides, the value at 300 K was a median 1.3 times the measured one, and 1.1 to 2.1 for eight in ten. Such cells' Young's moduli average about 14% under the measured ones, so the speeds are probably a little low.", "longitudinal_and_transverse_speeds_km_per_s": [2.67, 1.37], "at_300_k_w_per_m_k": 0.31, "at_high_temperature_w_per_m_k": 0.32}, "thermodynamics": {"method": "Our harmonic sums over the same r²SCAN+rVV10 modes of our DFT code, at constant volume.", "known_error": "They weren't checked against measurements. They leave out anharmonicity, expansion, the glass transition and the configurational entropy.", "heat_capacity_j_per_g_k": {"100 K": 0.179, "150 K": 0.196, "200 K": 0.203, "250 K": 0.207, "300 K": 0.209, "400 K": 0.211, "500 K": 0.212, "600 K": 0.212}, "vibrational_entropy_at_300_k_j_per_k_and_mole_of_atoms": 49.9, "zero_point_energy_mev_per_atom": 17.4}, "vibrations": {"method": "Our sums over the same harmonic r²SCAN+rVV10 modes and Allen–Feldman diffusivities of our DFT code, with the cells pooled. A participation ratio is 1 where all atoms share a mode's energy equally.", "known_error": "They weren't checked against measurements. In four cells of various glasses, VASP's wavenumbers agreed within about 5 cm⁻¹ (root mean square). So small a cell describes the lowest band poorly, and overstates a localised mode's participation ratio.", "columns": ["per cent of the modes", "their mean diffusivity in mm²/s", "per cent of the conductivity at 300 K", "their mean participation ratio at Γ"], "by_wavenumber_per_cm": {"0 to 20": [3.2, 0.389, 10.2, 0.23], "20 to 40": [13.8, 0.232, 25.9, 0.45], "40 to 60": [16.2, 0.194, 25.4, 0.51], "60 to 80": [13.9, 0.152, 16.9, 0.47], "80 to 100": [10.4, 0.098, 8.2, 0.35], "100 to 120": [10.7, 0.073, 6.2, 0.29], "120 to 140": [9.5, 0.049, 3.7, 0.25], "140 to 160": [10.5, 0.032, 2.6, 0.2], "160 to 180": [6.3, 0.017, 0.8, 0.11], "180 to 200": [2.5, 0.003, 0.1, 0.03], "200 to 220": [1.9, 0.003, 0.0, 0.03], "220 to 240": [0.9, 0.002, 0.0, 0.02], "240 to 260": [0.1, 0.0, 0.0, 0.02]}}, "run_times": ["r²SCAN+rVV10 relaxation, perturbation theory and Allen–Feldman sums in our DFT code, 6 runs (98 to 102 atoms): 3,476 to 4,323 s each on 16 vCPUs (AMD EPYC)."]}